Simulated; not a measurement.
{"material": "amorphous Sc₀.₆Ti₀.₄O₁.₇ on GaN", "family": "amorphous insulators on GaN and silicon carbide", "design": {"channel": "GaN", "host": "Sc", "guest": "Ti", "share": 0.4, "nitrogen": 0}, "what": "one cell of amorphous Sc₀.₆Ti₀.₄O₁.₇", "formula": "Sc24Ti16O68", "method": "Quenched from the melt with the learned potential PET-MAD, which also gave the vibrations, and relaxed with its cell in r²SCAN (our DFT code). The gap with vibrations is from one snapshot, so its difference from the gap at rest is noisy. A gap is at Γ. It passes over one filled level for every 20 anions, and up to as many empty ones that are spread over fewer than ten atoms. The optical permittivity is from r²SCAN in VASP.", "check_against_measurements": {"summary": "Barriers for holes were compared with 18 photoemission values from three groups, mostly of simple oxides on GaN. A change of insulator within one group's values was 0.63 eV off, against 1.03 eV for predicting no change, but among the metal oxides alone it was hardly better than predicting no change. Barriers for electrons failed the same check (1.6 eV off, no better than no change), and oxynitrides, the interface's own dipole and the other properties are unchecked.", "properties": {"barrier for holes": {"bar": "missed, with an error in a change of 0.63 eV, where 0.5 was allowed and predicting no change gives 1.03", "least_change_taken_as_resolved": "0.65 eV"}}, "failed": {"barrier for electrons": "an error in a change of 1.63 eV, against a bar of 0.50 and 1.60 for predicting no change"}}, "known_limit": "Against 12 measured cases on GaN and SiC, ten of this method's conduction edges were within about 0.8 eV, as often high as low. MgO's was about 3 eV too low, and that of an oxide of Al and Ti 1.5 eV too high. So a change in the barrier for electrons between insulators was no better than predicting none.", "caveats": ["By our own rule, a cell is partly crystallised if its cations' strongest Bragg peak is over half a perfect crystal's. Glassy ones have 0.15 to 0.4 of it, and some lie between.", "The hybrid's gaps of these glasses can miss those of real films by about 2 eV either way. Silica's is 9.9 eV against a measured 8.9 (Afanas'ev and Stesmans, 2000), and MgO's barriers on GaN are 2.3 eV for holes and 0.1 for electrons, against a measured 1.2 and 2.8 (Supardan and colleagues, 2019)."], "quench_ps": 14.7, "partly_crystallised": false, "density_g_cm3": 3.464, "optical_permittivity_zz": 4.215, "gap_ev": {"r2scan": 3.727, "hse06": 4.957, "dielectric_dependent_pbe0": 5.602, "dielectric_dependent_pbe0_with_vibrations": 5.269}, "cations": {"Sc": {"anions_around": 5.917, "median_bond_angstrom": 2.115}, "Ti": {"anions_around": 5.312, "median_bond_angstrom": 1.909}}, "largest_force_left_ev_angstrom": 0.041, "structure_from_learned_potential": {"lattice_angstrom": [[11.209, 0.0, 0.0], [0.0, 11.209, 0.0], [0.0, 0.0, 11.209]], "sites_fractional": [["O", 0.1689, 0.9864, 0.6392], ["O", 0.5755, 0.3304, 0.0934], ["Sc", 0.4676, 0.1823, 0.1061], ["O", 0.3475, 0.1232, 0.7658], ["O", 0.0271, 0.9299, 0.4202], ["O", 0.4047, 0.2803, 0.251], ["O", 0.1263, 0.3231, 0.8997], ["O", 0.9098, 0.1639, 0.9614], ["O", 0.8091, 0.8407, 0.3472], ["Sc", 0.8792, 0.0027, 0.5006], ["O", 0.4333, 0.7912, 0.7203], ["Ti", 0.116, 0.7986, 0.3593], ["O", 0.2628, 0.9034, 0.8295], ["Ti", 0.9381, 0.4652, 0.1141], ["O", 0.2264, 0.1656, 0.3192], ["Ti", 0.9164, 0.2683, 0.5502], ["O", 0.023, 0.8522, 0.8697], ["Ti", 0.0673, 0.5017, 0.3969], ["Ti", 0.7032, 0.4871, 0.4871], ["O", 0.9949, 0.6813, 0.4205], ["O", 0.0085, 0.1462, 0.4983], ["O", 0.8012, 0.9511, 0.1257], ["Ti", 0.3007, 0.6306, 0.174], ["Sc", 0.327, 0.755, 0.8994], ["Ti", 0.3967, 0.1887, 0.4086], ["Sc", 0.2917, 0.6085, 0.4551], ["O", 0.0441, 0.5273, 0.7384], ["O", 0.8098, 0.3834, 0.0893], ["Ti", 0.1172, 0.9767, 0.796], ["O", 0.3952, 0.5815, 0.9041], ["Sc", 0.7222, 0.0486, 0.0081], ["Sc", 0.4957, 0.8987, 0.0954], ["Ti", 0.2795, 0.2263, 0.8749], ["Sc", 0.4401, 0.3916, 0.6566], ["Sc", 0.2216, 0.33, 0.207], ["O", 0.2364, 0.7766, 0.469], ["O", 0.5534, 0.2448, 0.6903], ["O", 0.357, 0.7594, 0.0872], ["O", 0.0666, 0.0651, 0.1311], ["Sc", 0.1597, 0.0478, 0.4642], ["O", 0.5498, 0.1304, 0.3991], ["O", 0.1798, 0.666, 0.9357], ["Ti", 0.9906, 0.4073, 0.819], ["Sc", 0.6235, 0.1094, 0.5612], ["O", 0.5618, 0.5823, 0.1372], ["O", 0.317, 0.3704, 0.796], ["O", 0.956, 0.0105, 0.7317], ["Sc", 0.996, 0.6836, 0.9594], ["Sc", 0.5904, 0.8734, 0.8009], ["O", 0.0145, 0.8054, 0.2137], ["Sc", 0.9377, 0.9658, 0.2326], ["O", 0.5855, 0.4683, 0.3753], ["O", 0.8272, 0.4224, 0.8326], ["Sc", 0.3477, 0.9656, 0.6658], ["O", 0.543, 0.7727, 0.9494], ["O", 0.8933, 0.8197, 0.6119], ["O", 0.9603, 0.2746, 0.7117], ["O", 0.8868, 0.631, 0.0919], ["Ti", 0.2241, 0.0547, 0.1919], ["Sc", 0.9904, 0.6466, 0.6041], ["O", 0.1394, 0.5673, 0.5328], ["O", 0.7692, 0.3457, 0.4964], ["O", 0.9534, 0.5081, 0.2727], ["O", 0.8326, 0.0716, 0.3415], ["O", 0.0253, 0.5008, 0.9698], ["O", 0.2069, 0.4395, 0.347], ["Sc", 0.6973, 0.3598, 0.9606], ["Sc", 0.8853, 0.689, 0.268], ["O", 0.8723, 0.6935, 0.8222], ["O", 0.9976, 0.3901, 0.4866], ["O", 0.8236, 0.583, 0.5871], ["O", 0.2829, 0.4788, 0.1016], ["O", 0.3698, 0.0191, 0.1282], ["Sc", 0.6833, 0.9816, 0.2997], ["O", 0.1811, 0.6577, 0.2722], ["Sc", 0.5097, 0.4258, 0.2249], ["Sc", 0.8507, 0.1455, 0.7845], ["O", 0.6865, 0.1904, 0.8817], ["Sc", 0.2262, 0.4921, 0.9223], ["O", 0.7609, 0.9466, 0.8413], ["Sc", 0.7488, 0.5723, 0.7551], ["O", 0.0506, 0.3226, 0.1331], ["O", 0.6051, 0.5088, 0.633], ["O", 0.4026, 0.598, 0.2987], ["O", 0.6008, 0.0646, 0.1455], ["Ti", 0.0573, 0.1962, 0.021], ["O", 0.3864, 0.5648, 0.6041], ["O", 0.5713, 0.8361, 0.2414], ["Ti", 0.5116, 0.6708, 0.6294], ["O", 0.6603, 0.7331, 0.7015], ["O", 0.3921, 0.3082, 0.5099], ["O", 0.2076, 0.9357, 0.2937], ["O", 0.5493, 0.7238, 0.4852], ["Ti", 0.5347, 0.6123, 0.9806], ["O", 0.7943, 0.1413, 0.6092], ["O", 0.441, 0.2276, 0.933], ["Sc", 0.7443, 0.7703, 0.5052], ["O", 0.6941, 0.9506, 0.5058], ["O", 0.739, 0.6276, 0.3775], ["Sc", 0.5746, 0.6707, 0.3061], ["O", 0.6342, 0.5226, 0.8947], ["O", 0.2497, 0.2084, 0.065], ["O", 0.5494, 0.0021, 0.9302], ["Ti", 0.8837, 0.8589, 0.7755], ["O", 0.1403, 0.1081, 0.8862], ["O", 0.3411, 0.0609, 0.5031], ["Ti", 0.5218, 0.1424, 0.8143], ["O", 0.5362, 0.0122, 0.694]]}, "structure_after_r2scan": {"lattice_angstrom": [[11.517, 0.006, 0.084], [0.006, 11.229, 0.297], [0.084, 0.297, 10.88]], "sites_fractional": [["O", 0.1717, 0.0083, 0.6454], ["O", 0.6036, 0.2824, 0.109], ["Sc", 0.4618, 0.1723, 0.105], ["O", 0.3559, 0.1222, 0.7656], ["O", 0.0149, 0.9419, 0.4093], ["O", 0.4049, 0.2874, 0.2426], ["O", 0.1351, 0.3236, 0.8888], ["O", 0.9243, 0.2147, 0.9431], ["O", 0.8102, 0.8341, 0.3395], ["Sc", 0.8713, 0.012, 0.4912], ["O", 0.4346, 0.7923, 0.7215], ["Ti", 0.0968, 0.8065, 0.3611], ["O", 0.2604, 0.9003, 0.8321], ["Ti", 0.9462, 0.4652, 0.1181], ["O", 0.2279, 0.1662, 0.3172], ["Ti", 0.9248, 0.2746, 0.5331], ["O", 0.0218, 0.851, 0.8733], ["Ti", 0.0887, 0.5157, 0.3971], ["Ti", 0.7089, 0.4918, 0.4934], ["O", 0.9856, 0.6878, 0.4257], ["O", 0.0064, 0.1476, 0.4864], ["O", 0.8, 0.9561, 0.1178], ["Ti", 0.2979, 0.6182, 0.2013], ["Sc", 0.3291, 0.7452, 0.8934], ["Ti", 0.3837, 0.2004, 0.4123], ["Sc", 0.2859, 0.66, 0.4817], ["O", 0.032, 0.5144, 0.7279], ["O", 0.8114, 0.3946, 0.1129], ["Ti", 0.1191, 0.9793, 0.8034], ["O", 0.4, 0.5711, 0.9037], ["Sc", 0.6958, 0.0332, 0.0019], ["Sc", 0.4817, 0.8821, 0.1008], ["Ti", 0.286, 0.2261, 0.8733], ["Sc", 0.441, 0.3971, 0.6453], ["Sc", 0.2265, 0.337, 0.2025], ["O", 0.2074, 0.8158, 0.4939], ["O", 0.5541, 0.2467, 0.677], ["O", 0.3429, 0.7409, 0.0924], ["O", 0.0684, 0.071, 0.1253], ["Sc", 0.1584, 0.0381, 0.4613], ["O", 0.5478, 0.1951, 0.3978], ["O", 0.1818, 0.658, 0.8892], ["Ti", 0.986, 0.3942, 0.819], ["Sc", 0.6243, 0.1145, 0.5483], ["O", 0.5328, 0.537, 0.1588], ["O", 0.3253, 0.3705, 0.7901], ["O", 0.9548, 0.0171, 0.7414], ["Sc", 0.0063, 0.6745, 0.9391], ["Sc", 0.5855, 0.8666, 0.8036], ["O", 0.0136, 0.812, 0.2116], ["Sc", 0.9367, 0.975, 0.2215], ["O", 0.5753, 0.4669, 0.4058], ["O", 0.826, 0.4189, 0.8347], ["Sc", 0.3481, 0.968, 0.6688], ["O", 0.5355, 0.7567, 0.9614], ["O", 0.8795, 0.8369, 0.6071], ["O", 0.9547, 0.2765, 0.6998], ["O", 0.8993, 0.6332, 0.0831], ["Ti", 0.2226, 0.059, 0.1867], ["Sc", 0.9806, 0.6504, 0.6118], ["O", 0.143, 0.5817, 0.5389], ["O", 0.7831, 0.3568, 0.478], ["O", 0.9751, 0.5194, 0.2713], ["O", 0.8259, 0.0722, 0.3246], ["O", 0.0265, 0.4927, 0.9646], ["O", 0.2171, 0.4483, 0.3363], ["Sc", 0.7156, 0.347, 0.9759], ["Sc", 0.8873, 0.6868, 0.2611], ["O", 0.8883, 0.6901, 0.8015], ["O", 0.0146, 0.3962, 0.4843], ["O", 0.8154, 0.5922, 0.5898], ["O", 0.2626, 0.4911, 0.0972], ["O", 0.3622, 0.0136, 0.1243], ["Sc", 0.6893, 0.9599, 0.2838], ["O", 0.1805, 0.6692, 0.2995], ["Sc", 0.5639, 0.3562, 0.265], ["Sc", 0.8474, 0.1517, 0.7782], ["O", 0.6913, 0.18, 0.8805], ["Sc", 0.2296, 0.489, 0.9119], ["O", 0.7544, 0.9335, 0.8439], ["Sc", 0.7475, 0.5718, 0.768], ["O", 0.0566, 0.3223, 0.1365], ["O", 0.6073, 0.5088, 0.6499], ["O", 0.3933, 0.6314, 0.332], ["O", 0.5831, 0.0387, 0.1498], ["Ti", 0.0632, 0.2096, 0.0155], ["O", 0.3903, 0.5742, 0.6114], ["O", 0.5781, 0.8104, 0.2327], ["Ti", 0.5203, 0.6653, 0.6396], ["O", 0.6572, 0.7278, 0.7177], ["O", 0.3627, 0.3116, 0.5155], ["O", 0.201, 0.9376, 0.2915], ["O", 0.5654, 0.7186, 0.4908], ["Ti", 0.527, 0.5921, 0.9961], ["O", 0.7907, 0.1425, 0.6002], ["O", 0.4483, 0.2265, 0.9288], ["Sc", 0.7441, 0.77, 0.5], ["O", 0.6846, 0.9555, 0.4854], ["O", 0.7405, 0.6164, 0.3673], ["Sc", 0.567, 0.6439, 0.3095], ["O", 0.6408, 0.5128, 0.9205], ["O", 0.2576, 0.2155, 0.0601], ["O", 0.5375, 0.9902, 0.9284], ["Ti", 0.884, 0.8666, 0.7754], ["O", 0.1493, 0.108, 0.8895], ["O", 0.3493, 0.0569, 0.4964], ["Ti", 0.5206, 0.1412, 0.8045], ["O", 0.5385, 0.013, 0.6883]]}, "run_times": ["r²SCAN and HSE06 on the channel's crystal in our DFT code (4 atoms): 11 s on 16 vCPUs (Intel Xeon).", "melt, quench and vibrations of the glass with PET-MAD, 6 runs (108 atoms): 1,281 to 2,616 s each on 4 vCPUs (AMD EPYC, Intel Xeon).", "r²SCAN relaxation of the glass in our DFT code, 6 runs (108 atoms): 129 to 663 s each on 16 vCPUs (AMD EPYC, Intel Xeon).", "levels of the glass in our DFT code, once with HSE06 and twice with dielectric-dependent PBE0, 6 runs (108 atoms): 391 to 522 s each on 16 vCPUs (AMD EPYC, Intel Xeon).", "melt and quench of the insulator on the channel with PET-MAD, 10 runs (285 atoms): 726 to 2,627 s each on 16 vCPUs (AMD EPYC, Intel Xeon).", "r²SCAN relaxation of the stack in our DFT code, 10 runs (375 atoms): 384 to 716 s each on 16 vCPUs (AMD EPYC, Intel Xeon)."]}